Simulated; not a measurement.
{"formula": "NaBrO3", "space_group": "P2_13", "property": "relaxed structure and ground state", "method": {"name": "r²SCANh", "program": "dft", "in_general": "The crystal is relaxed with density functional theory in a plane-wave PAW code, using r²SCANh, a hybrid of r²SCAN with a tenth of exact exchange, with spin. DFT starts from a learned potential's guess (PET-MAD or PET-OMat) where that lies near the starting structure, and from the starting structure too where the guess goes far. A few collinear magnetic orders are tried wherever a moment survives, and the relaxation keeps the starting symmetry unless such an order lowers it. All this is at 0 K, for perfectly ordered crystals, without zero-point energy, spin–orbit coupling, a Hubbard U or long-range dispersion forces. Here r²SCAN relaxes each crystal first and searches its magnetic orders. r²SCANh then relaxes it again on a coarser k-mesh, and its energy is corrected to the usual mesh by the change that r²SCAN shows between the two. That leaves an error of about 2 meV per atom in an insulator, and up to 20 in a metal. Where both functionals give a crystal no moments and a gap of over 0.15 eV, and r²SCAN shows that the coarser mesh displaces its structure, that is corrected in the same way."}, "values": {"volume_Å3_per_atom": 14.73, "density_g_per_cm3": 3.4, "formation_energy_eV_per_atom": -0.583, "band_gap_eV": 6.19, "least_direct_gap_eV": 6.19, "magnetic_order": "none"}, "structure": {"cell": {"a": 6.654}, "sites": [["Na", "4a", 0.0779, 0.0779, 0.0779], ["Br", "4a", 0.4034, 0.4034, 0.4034], ["O", "12b", 0.0048, 0.2145, 0.4029]], "relaxed_in": "r²SCANh", "starting_structure": "a measured one from the Crystallography Open Database", "before_relaxation": {"space_group": "P2_13", "cell": {"a": 6.707}, "sites": [["Na", "4a", 0.0775, 0.0775, 0.0775], ["Br", "4a", 0.4067, 0.4067, 0.4067], ["O", "12b", 0.0085, 0.2118, 0.4036]]}}, "measured": ["Measured at an unlisted temperature: a = 6.707 Å (Abrahams and Bernstein, Acta Crystallographica B 33, 3601, 1977; COD 2106225). The relaxed volume is 2.4% smaller. In the measured cell, the relaxed fractional coordinates put every atom within 0.04 Å of its measured place."], "notes_on_the_results": {"notes": ["Relaxed NaBrO₃: space group P2_13, 20 atoms in the primitive cell, 14.73 Å³ per atom, 3.40 g/cm³", "Neighbours: Na has 6 O (3 at 2.40 and 3 at 2.48 Å) [NaO₆ octahedron, angles 81 to 106°]. Br has 3 O at 1.65 Å [BrO₃ trigonal pyramid]. O has 1 Br at 1.65 Å and 2 Na at 2.40 and 2.48 Å.", "Formation energy: −0.583 eV per atom, from bcc Na (space group Im-3m), solid Br₂ (space group Cmce) and O₂ molecules.", "Magnetism: no moments.", "r²SCAN had relaxed the crystal to 14.85 Å³ per atom.", "Band gap (r²SCANh): 6.19 eV, direct, at a point near k = (0.4, 0, 0). On this structure r²SCAN's gap is 5.30 eV, and direct. Here k is in the reciprocal axes of the conventional cell."]}, "run_times": {"this_calculation": ["r²SCAN single point, 4 runs (20 atoms): from 3 s (3×3×3 k-mesh) to 15 s (32 k-points, spin-polarised) on 4 vCPUs (AMD EPYC), summing to 32 s.", "r²SCAN relaxation (20 atoms, 32 k-points, 5 steps): 17 s on 4 vCPUs (AMD EPYC).", "r²SCANh relaxation (20 atoms, 3×3×3 k-mesh, 5 steps): 92 s on 16 vCPUs (Intel Xeon).", "r²SCAN single point with band energies, 3 runs (20 atoms, 32 k-points): from 7 s (bands at 7 k-points) to 18 s (bands at 33 k-points) on 4 vCPUs (AMD EPYC), summing to 34 s.", "r²SCANh single point with band energies (20 atoms, 3×3×3 k-mesh, bands at 2 k-points): 32 s on 16 vCPUs (AMD EPYC).", "Together these used 39 vCPU-minutes."]}}